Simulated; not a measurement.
{"step": "AlF2* → AlF* + F*", "face": "RhAl(110)", "about": "Part of a network of reactions for the thermal atomic layer deposition of RhAl on itself. The slab was cut from the crystal at rev-vdW-DF2's lattice (a = 2.990 Å), and is 6.4 Å thick, with its lowest 50% of atoms held and Al and Rh outermost. In rev-vdW-DF2 it had the lowest surface energy of 8 endings of 5 low-index faces that aren't polar, each in its smallest cell, at chemical potentials midway between those of the film's equilibria with its two neighbouring solids. In rev-vdW-DF2's tests of this slab with Cl, CO and an adatom, a finer k-mesh than the energies' moved an energy of adsorption by up to 0.04 eV (2.3%), a wider cell (where the site was the same) by 0.009 eV (0.5%), and more held layers by 0.06 eV (3.7%), where the percentages are of those energies' mean size.", "method": "Plane-wave PAW DFT in our DFT code. rev-vdW-DF2 made the structures and vibrations, from starts that learned potentials proposed, and r²SCAN+rVV10, optB88-vdW and RPBE are single points on those structures. optB88-vdW is close kin to rev-vdW-DF2, so their agreement shows little, and RPBE has no dispersion, so it binds large fragments too weakly. A star marks what is adsorbed. Each fragment is alone in its cell on a clean face, where a film that grows is crowded and rough. Energies are electronic, with no zero-point energy unless they say so. The slab is Al32Rh32, with its lowest 32 atoms held, in a cell of 1.01 nm² by 22.5 Å, with a dipole correction. Its k-mesh is 2×2 shifted for structures and 3×3 for energies, which are extrapolated from a Gaussian smearing of 0.2 eV. Each energy had a search for lower electronic states. rev-vdW-DF2's also tested for a magnet, and the other methods have spin only where it found one. Wavenumbers are with the slab held still, so by the reduced mass the stretch of a bond to one of its atoms is too low, by up to about half where that atom is much the lighter. Reactants and products are each at their lowest found, and apart, from runs that aren't among those timed here. Atoms count as bonded within 1.22 times the sum of their covalent radii plus 0.1 Å, and hollows of different stacking aren't told apart.", "search": "The learned potential PET-MAD began 18 scans and 40 guesses with the bonds half made, and refined the lowest, which it also tried at 24 other places. Another learned potential climbed from 32 copies of the lowest tops. DFT tried 1 of the lowest paths, and a lower one may exist. Moves between sites and conformers are taken to be faster than the step. One calculator jumped between all these structures, which is the likely cause of any warning on its trajectory's energy.", "known_errors": ["Against 15 barriers of small molecules on Ru, Rh, Ir and NiAl, derived from measurements (three are those of functionals that match molecular beams, one of them RPBE), the mean absolute error was 0.41 eV (46% of the mean size) in rev-vdW-DF2, 0.50 (55%) in r²SCAN+rVV10, 0.35 (39%) in optB88-vdW and 0.16 (18%) in RPBE. On average rev-vdW-DF2 put the 7 from the gas 0.56 eV (77%) too low, the 5 splittings on the surface 0.29 eV (31%) too low and the 3 recombinations 0.28 eV (22%) too high. In rev-vdW-DF2, 29 differences between them of over 0.2 eV (0.87 on average) were 58% off, and 86% had the right sign. So rev-vdW-DF2 missed our pass mark (0.2 eV and 25%, with differences under 50% off and 85% right in sign). RPBE met it. Trends between faces are barely tested. No measured case had a halogen, a precursor or a large ligand, or was on Mo or a silicide.", "In all 26 whole reactions that were checked against tabulated enthalpies (of metal halides, carbonyls and RuO₄), all four methods put the way from the gaseous precursor to the film too far uphill, by a mean 1.6 to 1.9 eV a molecule (47% to 57% of the mean size). Their spread doesn't show this error, and how it's shared among the steps is unknown.", "A random 162 steps were searched again on PET-MAD alone, about three times as hard and from another seed. In rev-vdW-DF2 its top was over 0.1 eV lower (about 14% of a typical barrier) in 24, and that much higher in 11. Only 10 of the lower ones were converged saddles that lead to the products, and those were at most 0.5 eV lower.", "As a test of the program alone, VASP made r²SCAN+rVV10 single points on the same structures for 1099 steps of smaller fragments without spin. Its barriers differed from our DFT code's by a mean 0.004 eV (0.6% of their mean size), and by at most 0.03."], "outcome": "The top is a saddle that was converged on DFT's forces, with a negative curvature along its mode. DFT relaxations from its two sides gave the structures before and after it. Those could stop at 0.05 eV/Å, so either may be a shelf and no true minimum.", "top_above_the_reactants_eV": {"rev-vdW-DF2": 0.85, "r²SCAN+rVV10": 0.97, "optB88-vdW": 0.83, "RPBE": 0.79, "range": "0.18 eV, 21% of their mean size (0.14 eV without RPBE)"}, "reaction_energy_eV": {"rev-vdW-DF2": 0.68, "r²SCAN+rVV10": 0.71, "optB88-vdW": 0.68, "RPBE": 0.6, "range": "0.11 eV, 16% of their mean size (0.03 eV without RPBE)", "signs": "agree"}, "rates": {"about": "By transition-state theory, at kT/h over the highest in free energy of the top and the two sides, with no tunnelling, diffusion or count of equivalent paths. Where two fragments meet, a constant is per site, and is to be multiplied by both coverages. The adsorbate's atoms vibrate harmonically on a rigid slab, with imaginary modes and those under 50 cm⁻¹ raised to that, which understates the entropy of what is loosely bound.", "°C": [200, 300, 400], "forward": {"rev-vdW-DF2_zero_point_change_to_the_top_eV": -0.02, "rev-vdW-DF2_prefactor_over_the_top_at_300_°C_per_s": "1.1e+13", "log10_rate_constant_per_s": {"rev-vdW-DF2": [4.3, 5.8, 6.9], "r²SCAN+rVV10": [2.9, 4.7, 6.0], "optB88-vdW": [4.5, 6.0, 7.1], "RPBE": [4.9, 6.3, 7.3], "range": [2.0, 1.6, 1.3], "range_without_RPBE": [1.6, 1.3, 1.1]}}, "backward": {"rev-vdW-DF2_zero_point_change_to_the_top_eV": -0.01, "rev-vdW-DF2_prefactor_over_the_top_at_300_°C_per_s": "1.5e+12", "log10_rate_constant_per_s": {"rev-vdW-DF2": [10.5, 10.8, 11.0], "r²SCAN+rVV10": [9.4, 9.9, 10.3], "optB88-vdW": [10.7, 10.9, 11.1], "RPBE": [10.2, 10.6, 10.8], "range": [1.3, 1.0, 0.8], "range_without_RPBE": [1.3, 1.0, 0.8]}}}, "in_rev-vdW-DF2": {"apart": {"AlF2*": "Al to 2 Al and 2 Rh; F to 1 Al", "AlF*": "Al to 2 Al and 2 Rh", "F*": "F to 1 Al"}, "along_the_path": {"before": {"eV_against_the_top_on_the_structures_mesh": -0.85, "parting_Al1–F2_Å": 1.81, "bonded": "Al to 2 Al and 2 Rh; F to 1 Al"}, "top": {"eV_against_the_top_on_the_structures_mesh": 0.0, "parting_Al1–F2_Å": 2.54, "bonded": "Al to 2 Al and 2 Rh; F to 1 Al"}, "after": {"eV_against_the_top_on_the_structures_mesh": -0.15, "parting_Al1–F2_Å": 4.02, "bonded": "Al to 2 Al and 2 Rh; F to 1 Al"}}, "at_the_top": {"bonds_to_the_slab_Å": {"Al1–Rh(s)": [2.36, 2.69], "Al1–Al(s)": [2.83, 3.11], "F2–Al(s)": [1.76]}, "own_bonds_Å": {"Al1–F3": 1.65}, "bader_charge_e": 0.03, "bader_charges_e": {"Al1": 1.8, "F2": -0.91, "F3": -0.87}, "work_function_eV": {"clean": 5.05, "with_it": 5.71}, "d_band_centre_of_the_bonded_atoms_when_clean_eV": -1.61, "largest_move_of_a_slab_atom_Å": 0.46, "wavenumbers_cm-1": "134i 63 80 100 131 170 240 470 842", "structure_Å": "Al1 0.00 0.00 1.87; F2 0.25 -2.52 2.10; F3 -0.02 0.25 3.50; Al(s) 1.84 -0.77 -0.13; Al(s) -1.74 1.74 -0.03; Rh(s) 0.87 1.63 -0.08; Rh(s) -0.85 -0.70 -0.22; Al(s) 0.06 -3.10 0.45"}}, "run_times": ["a search for a fragment's poses with the learned potential PET-MAD (67 atoms): 255 s on 16 vCPUs (AMD EPYC).", "a search for a step's saddles with the learned potential PET-MAD (67 atoms): 433 s on 16 vCPUs (AMD EPYC).", "rev-vdW-DF2 search for a saddle and its ends in our DFT code, with the learned potential PET-MAD choosing the steps (67 atoms): 614 s on 16 vCPUs (Intel Xeon).", "rev-vdW-DF2 relaxation of a slab in our DFT code (64 atoms): 21 s on 16 vCPUs (AMD EPYC).", "rev-vdW-DF2 single point on a slab in our DFT code, with a search for lower electronic states, 3 runs (64 to 67 atoms): 12 to 395 s each on 16 vCPUs (AMD EPYC, Intel Xeon).", "r²SCAN+rVV10 single point on a slab in our DFT code, with a search for lower electronic states, 2 runs (64 to 67 atoms): 55 to 87 s each on 16 vCPUs (AMD EPYC).", "optB88-vdW single point on a slab in our DFT code, with a search for lower electronic states, 2 runs (64 to 67 atoms): 19 to 35 s each on 16 vCPUs (AMD EPYC, Intel Xeon).", "RPBE single point on a slab in our DFT code, with a search for lower electronic states, 2 runs (64 to 67 atoms): 16 to 21 s each on 16 vCPUs (AMD EPYC).", "searches for saddles and their ends with a learned potential, and not DFT (67 atoms): 16 s on one shared H100.", "rev-vdW-DF2 force constants of an adsorbate by finite differences in our DFT code (67 atoms): 692 s on 16 vCPUs (Intel Xeon)."]}